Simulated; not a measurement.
{"formula": "NH4RbBr2", "space_group": "I4_1/amd", "property": "effective masses", "method": {"name": "r²SCAN without spin–orbit coupling or phonons, as the bare bands' conductivity masses, averaged over each edge's carriers at 300 K", "program": "The DFT code and BoltzTraP2 26.3.1", "known_error": "We have no test on bands as narrow as its holes', whose masses depend strongly on the functional, and whose real carriers often hop as small polarons, while in our tests the electrons' masses of 12 semiconductors were 8% off HSE06's."}, "notes": ["A carrier's mass is the harmonic mean over directions.", "The distance to the next band is the least at one k-point, among the states within 0.1 eV of the edge.", "The remaining notes are on the crystal's structure and ground state.", "The gap in r²SCAN is typically 20 to 30% too narrow, by our tests."], "structure": {"origin_choice": 2, "cell": {"a": 6.838, "c": 13.892}, "sites": [["Rb", "4a", 0, 0.75, 0.125], ["N", "4b", 0, 0.25, 0.375], ["H", "16h", 0, 0.1267, 0.4168], ["Br", "8e", 0, 0.25, 0.1309]], "relaxed_in": "r²SCAN", "starting_structure": "a calculated one from the Alexandria database"}, "values": {"electron_mass_mₑ": 0.4, "electron_masses_by_direction_mₑ": {"in the ab plane": 0.4, "along c": 0.39}, "electron_density_of_states_mass_mₑ": 0.39, "effective_density_of_conduction_states_at_300_K_per_cm3": 6.2e+18, "conduction_bottom_at": "Γ", "distance_to_the_next_conduction_band_eV": 1.7, "hole_mass_mₑ": 3.6, "hole_masses_by_direction_mₑ": {"in the ab plane": 3.5, "along c": 4.0}, "hole_density_of_states_mass_mₑ": 7.1, "effective_density_of_valence_states_at_300_K_per_cm3": 4.7e+20, "valence_top_at": "Γ", "distance_to_the_next_valence_band_eV": 0.0}, "ground_state": {"method": "r²SCAN", "program": "dft", "energy_above_hull_meV_per_atom": 24, "magnetic_order": "none"}, "notes_on_the_results": {"notes": ["Three bands meet at the valence top, to within 5 meV."]}, "run_times": {"this_property": ["r²SCAN single point with band energies, 2 runs (16 atoms, 32 k-points): 12 s (bands at 23 k-points) and 13 s (bands at 22 k-points) on 4 vCPUs (Intel Xeon).", "r²SCAN single point with band energies, 4 runs (16 atoms, 32 k-points): from 9 s (bands at 128 k-points) to 15 s (bands at 320 k-points) on 16 vCPUs (Intel Xeon), summing to 52 s.", "BoltzTraP2, band interpolation and Boltzmann transport (16 atoms, 13 bands, 259 irreducible k-points): 9 s on 4 vCPUs (AMD EPYC).", "Together these used 16 vCPU-minutes."]}}